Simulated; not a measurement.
{"formula": "CsCe2Br6", "space_group": "P-31m", "property": "effective masses", "method": {"name": "r²SCAN+U without spin–orbit coupling or phonons, as the bare bands' conductivity masses, averaged over each edge's carriers at 300 K", "program": "The DFT code and BoltzTraP2 26.3.1"}, "notes": ["A carrier's mass is the harmonic mean over directions.", "The distance to the next band is the least at one k-point, among the states within 0.1 eV of the edge.", "The masses are averaged over magnetic domains.", "A density-of-states mass is that of one band with both spins which would hold as many carriers.", "The moments are held in their order, which a real crystal may have lost at 300 K. Another order, even of nearly the same energy, can halve or double a heavy mass.", "Values are capped at 50 mₑ. A heavier mass is only rough, and the interpolation's noise can make it far too light.", "These masses can depend strongly on the U, and with the same U two codes differed by a quarter in one of our tests. Real carriers in such a crystal may hop as small polarons, which are left out.", "The remaining notes are on the crystal's structure and ground state.", "In our tests on UO₂, CeO₂ and CeF₃, the gap in r²SCAN+U was about 1 to 3 eV too narrow (against the measured gaps in Chen and Kaltsoyannis, J. Phys. Chem. C 126, 11426, 2022; Lukens et al., Chemical Science, 2023; and Itoh et al., Journal of Luminescence, 2009).", "r²SCAN+U can choose the wrong magnetic order, or give one to a crystal that really has none."], "caution": "Some of these results are doubtful; see the notes after them.", "values": {"electron_mass_mₑ": 8.8, "electron_masses_by_direction_mₑ": {"in the ab plane": 5.9, "along c": "over 50"}, "electron_density_of_states_mass_mₑ": 5.9, "effective_density_of_conduction_states_at_300_K_per_cm3": 3.6e+20, "conduction_bottom_at": "M", "distance_to_the_next_conduction_band_of_its_spin_eV": 0.36, "distance_to_the_conduction_bottom_of_the_other_spin_eV": 0.71, "hole_mass_mₑ": "over 50", "hole_masses_by_direction_mₑ": {"in the ab plane": "over 50", "along c": "over 50"}, "hole_density_of_states_mass_mₑ": 15, "effective_density_of_valence_states_at_300_K_per_cm3": 1.4e+21, "valence_top_at": "M", "distance_to_the_next_valence_band_of_its_spin_eV": 0.98, "distance_to_the_valence_top_of_the_other_spin_eV": "over 3"}, "structure": {"cell": {"a": 7.868, "c": 7.747}, "sites": [["Cs", "1a", 0, 0, 0], ["Ce", "2d", "1/3", "2/3", 0.5], ["Br", "6k", 0.3751, 0, 0.2787]], "relaxed_in": "r²SCAN+U (U = 1 eV on Ce)", "starting_structure": "a calculated one from the Alexandria database"}, "ground_state": {"method": "r²SCAN+U", "program": "dft", "energy_above_hull_meV_per_atom": 27, "magnetic_order": "ferromagnetic", "kind_of_order_is_decided_in_this_method": false}, "notes_on_the_results": {"notes": ["Electrons, whose edge lies at M: 5.90 mₑ in the ab plane and 510 along c, with a harmonic mean of 8.80. Their density-of-states mass, that of one band with both spins which would hold as many carriers as all their valleys do, is 5.87 mₑ. At the edge's own wavevector, the next band of its spin lies 0.52 eV higher. Among the states within 0.1 eV of the edge, that vertical distance falls to about 0.36 eV. The other spin's edge lies about 0.71 eV higher.", "Holes, whose edge lies at M: 66 mₑ in the ab plane and 470 along c, with a harmonic mean of 92. Their density-of-states mass, that of one band with both spins which would hold as many carriers as all their valleys do, is 14.8 mₑ. At the edge's own wavevector, the next band of its spin lies 1.03 eV lower. Among the states within 0.1 eV of the edge, that vertical distance falls to about 0.98 eV. The other spin's edge lies about 4.67 eV lower.", "The gap of these bands, 0.10 eV, is well under HSE06's, 0.71, so their edges may be other states than the real ones, or have other shapes.", "The conduction band may be cerium's 4f, which r²SCAN misplaces.", "The remaining notes are on the crystal's structure and ground state.", "The magnetic order is undecided, since the lowest states are too close to rank with confidence.", "An order of the f orbitals strains the crystal by up to 0.4% and shifts atoms by up to 0.05 Å, which is averaged out in the structure that is given."], "on_the_method": {"known_error": "We have no test on magnets or on bands as narrow as its electrons' and holes', whose masses depend strongly on the functional and the U, and whose real carriers often hop as small polarons."}}, "run_times": {"this_property": ["r²SCAN+U single point with band energies, 5 runs (9 atoms, 192 k-points, spin-polarised): from 58 s (bands at 13 k-points) to 2.4 min (bands at 238 k-points) on 16 vCPUs, summing to 9.1 min.", "BoltzTraP2, band interpolation and Boltzmann transport (9 atoms, 3 bands, 255 irreducible k-points): 2 s on 4 vCPUs (AMD EPYC).", "Together these used 2.4 vCPU-hours."]}}